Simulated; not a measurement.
{"material": "amorphous Si₄O₅N₂", "defect": "Al in place of Si", "method": "These results are calculated by density functional theory, in the hybrid HSE06 unless a key names another functional. The film is modelled by 6 periodic cells, with no surface, which were chosen from 32 for a low energy, a wide gap and few dangling bonds. First learned NEP potentials quenched them from the melt at about 4 K/ps and a chosen density, with springs against gas molecules, and the learned PET-MAD-S 1.6 annealed those. r²SCAN then aged each by keeping whichever of over 100 local disturbances lowered it, and r²SCAN+rVV10 relaxed it to zero stress. Plain r²SCAN then relaxed its atoms once more. Each site is a random Si atom of a cell. The film only relaxes about the defect, and isn't melted or annealed with it, so an impurity that was there during growth may be bonded otherwise. Our plane-wave PAW DFT code relaxed each charge at fixed volume and spin, first in r²SCAN (500 eV) from distorted starts and from the neighbouring charges' structures, and then in HSE06 (450 eV) from the best of those, at the k-point (¼, ¼, ¼), with Γ too for the band edges. Spin–orbit coupling and zero-point motion are left out. Charged cells have Kumagai and Oba's correction, and vertical levels that of Gake et al., both in our own code, with the film's dielectric constants from perturbation theory in r²SCAN, at Γ in one to three of its cells.", "known_error": "In our tests, mostly on vacancies, H and main-group guests in oxides and nitrides, a site's thermodynamic level in HSE06 moved by 0.05 eV in VASP at the same structures (root mean square), by 0.2 in a cell four times as large, and by 0.2 with 60% more starts, which moved a mean of six sites by 0.1. Most hardly moved, and a few by 1 eV or more. Those starts moved HSE06's vertical levels by 0.4 eV, and formation energies in both HSE06 and r²SCAN by 0.2, apart from two sites in Si₃N₄. Where we compared them, HSE06's gaps of such cells lay from about 1.5 eV under measured ones (SiO₂ and AlN) to about 1 over (Nb₂O₅), so whether a level near an edge is in a real film's gap isn't settled.", "check_against_measurements": "We found no measured level of an identified defect in an amorphous nitride. In HSE06, eleven vertical levels in amorphous oxides were 0.9 eV from measured absorption, photoemission and detrapping energies (root mean square), which misses our bar of 0.6, though an absorption also has the attraction that these leave out. The error in a change was 1.2 eV, against 2.1 for predicting none. HSE06's thermodynamic levels in two silicate glasses failed against redox potentials in melts: under 80% of pairs were in order, and changes were worse than predicting none. A melt compensates each charge and these cells don't, and the errors follow the defect's charge, by about 1 eV for each unit.", "warnings": ["Some of these results are doubtful; see the notes after them."], "definitions": "A level is the Fermi level at which two relaxed charges are equal in energy, whatever barrier lies between them. A vertical level keeps the atoms of its first charge, and has no attraction between electron and hole. Each method's edges are its own highest filled and lowest empty levels of the same cell with nothing added. They can be tail states, and they and the film's own traps can lie on the miscoordinated atoms that a fast quench leaves. U is the level at which a charge gains an electron less that at which it loses one. It is given only at sites where every carrier is on or beside the defect, and the spin on the Al changes in both steps with no bond between anions made or broken, so its mean needn't be the difference of the mean levels. A carrier counts as spread if under about half of it lies in a sphere of 15 atoms' volume. So small a cell can't hold a shallow, hydrogen-like state. A state with no unpaired electron is spin-restricted. Each method has its own state of each charge, which is the lowest that it found, except that one with a spread carrier has to be 0.7 eV lower to count, and one with a carrier trapped elsewhere 0.5 eV. Charges that weren't tried can be lower, as the film itself can trap further carriers. A bond is any contact within 0.45 Å of the covalent radii's sum that no third atom bridges at over 80°. Formation energies have the Fermi level at the method's own valence edge, and exchange atoms with fcc Al and Si. They leave out what the glass itself gained, where undoing the defect shows a gain. If the Al held all the change, its formal valence would be the charge plus 4. An atom's spin or share is that in its Voronoi cell.", "charges_tried": ["0", "−1"], "site": "2 of 6", "place_angstrom": [9.61, -0.23, 3.99], "bonds_of_the_Si_that_was_there_in_r2scan": "N at 1.71, N at 1.73, N at 1.73, N at 1.75 Å", "the_host_cells_atoms_by_number_of_bonds_in_r2scan": {"N": {"3": 20}, "O": {"2": 50}, "Si": {"4": 40}}, "structure_before_relaxing_made_from_the_r2scan_host": {"lattice_angstrom": [[11.634, -0.256, 0.171], [-0.246, 10.845, -0.217], [0.17, -0.221, 11.274]], "positions_angstrom": {"N1": [8.32, 10.47, 7.7], "N2": [6.98, 2.44, 10.48], "N3": [9.08, 9.71, 2.35], "N4": [3.96, 1.21, 9.97], "N5": [8.33, 8.08, 0.65], "N6": [2.62, 1.89, 1.25], "N7": [1.81, 10.09, 5.14], "N8": [1.41, 1.36, 3.61], "N9": [5.89, -0.08, 9.21], "N10": [10.74, 10.32, 4.77], "N11": [5.42, 3.19, 5.36], "N12": [10.48, 3.26, 8.0], "N13": [1.07, 9.55, 2.85], "N14": [8.21, -0.28, 4.99], "N15": [11.22, 9.08, 0.45], "N16": [10.86, 7.43, 2.22], "N17": [5.6, 4.95, 9.58], "N18": [10.18, 1.37, 3.58], "N19": [5.34, 3.08, 8.09], "N20": [-0.11, 7.8, 4.72], "O21": [5.24, 10.31, 4.9], "O22": [11.15, 0.43, 7.83], "O23": [4.52, 2.61, 2.85], "O24": [7.87, 3.74, 8.15], "O25": [1.38, 0.36, 10.49], "O26": [5.9, 7.86, 4.61], "O27": [11.75, 2.07, 5.91], "O28": [9.12, 4.36, 5.88], "O29": [1.71, 5.86, 5.17], "O30": [5.25, 1.02, 0.85], "O31": [6.88, 5.55, 5.53], "O32": [10.81, 0.75, 0.96], "O33": [8.95, 2.41, 1.3], "O34": [11.31, 6.09, 7.1], "O35": [4.63, 5.37, 6.89], "O36": [10.32, 8.5, 7.99], "O37": [0.43, 4.8, 9.52], "O38": [9.09, 1.88, 6.39], "O39": [10.16, 10.27, 9.82], "O40": [7.41, 8.49, 9.22], "O41": [11.44, 5.17, 3.67], "O42": [3.54, 6.33, 0.11], "O43": [1.93, 2.99, 10.53], "O44": [6.6, 1.35, 3.65], "O45": [4.68, 5.6, 4.21], "O46": [3.8, 8.44, 5.98], "O47": [1.3, 2.67, 8.06], "O48": [5.39, 4.92, 1.01], "O49": [9.62, 3.59, 10.44], "O50": [6.78, 3.88, 3.09], "O51": [9.83, 5.87, 9.06], "O52": [6.67, 6.44, 2.63], "O53": [2.02, 3.88, 3.31], "O54": [6.73, 1.18, 6.71], "O55": [2.93, 9.96, 7.92], "O56": [6.09, 7.11, 11.06], "O57": [4.26, 7.54, 2.4], "O58": [2.06, 6.27, 2.49], "O59": [3.76, 0.11, 2.95], "O60": [8.78, 6.82, 6.79], "O61": [7.9, 4.72, 0.89], "O62": [6.95, 9.66, 11.48], "O63": [6.14, 9.01, 7.02], "O64": [4.24, 1.04, 7.07], "O65": [9.13, 6.36, 4.19], "O66": [6.45, 9.67, 2.68], "O67": [0.09, 3.08, 1.82], "O68": [2.95, 4.62, 8.71], "O69": [2.01, 8.18, 0.84], "O70": [1.51, 8.06, 6.86], "Si71": [2.51, 9.27, 6.49], "Si72": [5.29, 8.89, 5.67], "Si73": [1.54, 2.6, 2.43], "Si74": [11.56, 1.11, 4.63], "Si75": [6.72, -0.16, 4.16], "Si76": [0.34, 9.4, 4.43], "Si77": [10.49, 4.37, 9.31], "Si78": [3.0, 7.06, 1.46], "Si79": [7.26, 8.17, 10.78], "Si80": [10.37, 1.9, 1.97], "Si81": [0.77, 6.97, 5.93], "Si82": [4.51, 4.57, 8.3], "Si83": [0.61, 8.67, 1.5], "Si84": [8.27, 3.31, 0.14], "Si85": [5.83, 2.75, 3.75], "Si86": [5.39, 4.93, 5.53], "Si87": [6.72, 4.99, 1.93], "Si88": [8.46, 5.8, 5.57], "Si89": [2.5, 1.51, 10.84], "Si90": [2.34, -0.09, 3.72], "Si91": [1.65, 3.8, 9.18], "Si92": [5.25, 5.72, 11.05], "Si93": [8.2, 0.55, 6.51], "Si94": [1.43, 5.33, 3.64], "Si95": [11.58, -0.48, 11.16], "Si96": [4.25, 0.28, 8.54], "Si97": [6.59, 3.53, 9.15], "Si98": [11.54, 2.0, 7.51], "Si99": [5.68, 1.1, 10.53], "Si100": [7.59, 9.44, 1.58], "Si101": [9.94, 10.1, 8.23], "Si102": [10.06, 6.89, 7.78], "Si103": [6.86, 9.72, 8.29], "Si104": [9.06, 3.33, 7.1], "Si105": [5.33, 6.9, 3.45], "Si106": [5.42, 2.12, 6.72], "Si107": [4.08, 1.36, 1.93], "Si108": [10.67, 6.61, 3.7], "Si109": [9.84, 8.48, 1.32], "Al110": [9.61, -0.23, 3.99]}}, "gap_in_hse06_ev": 5.33, "gap_in_r2scan_ev": 4.35, "levels": [{"charges": "0/−1", "above_valence_edge_in_hse06_ev": 1.0, "below_conduction_edge_in_hse06_ev": 4.33, "above_valence_edge_in_r2scan_ev": 0.58, "notes_on_hse06": ["Here the spin changes on the atoms beside the Al, and hardly on the Al itself."]}], "vertical_levels": [{"from_charge": "0", "to_charge": "−1", "above_valence_edge_in_hse06_ev": 1.94, "below_conduction_edge_in_hse06_ev": 3.39}], "states_in_hse06": [{"charge": "0", "unpaired_electrons": 1, "carriers": "on or beside the defect", "lowest_of_the_charges_tried_at_fermi_levels": "below 1.00 eV", "formation_energy_in_r2scan_ev": 1.62, "bonds_of_the_added_Al": "N at 1.79, N at 1.81, N at 1.86, N at 1.88 Å", "atoms_with_most_spin": [{"atom": "N10", "spin": 0.54, "from_the_added_atom_angstrom": 1.9, "bonds": "Si at 1.71, Si at 1.77, Al at 1.88 Å"}, {"atom": "N13", "spin": 0.21, "from_the_added_atom_angstrom": 3.6, "bonds": "Si at 1.71, Si at 1.72, Si at 1.74 Å"}, {"atom": "N18", "spin": 0.17, "from_the_added_atom_angstrom": 1.9, "bonds": "Si at 1.70, Si at 1.71, Al at 1.86 Å"}], "unpaired_electrons_tried_in_either_method": [1], "starts": {"HSE06": 3, "r²SCAN": 8}, "largest_force_ev_per_angstrom": 0.018, "relaxed_positions_of_atoms_that_moved_over_0.15_angstrom": {"N10": [10.89, 10.37, 4.74]}}, {"charge": "−1", "unpaired_electrons": 0, "lowest_of_the_charges_tried_at_fermi_levels": "above 1.00 eV", "formation_energy_in_r2scan_ev": 2.2, "correction_included_in_hse06_ev": 0.35, "bonds_of_the_added_Al": "N at 1.80, N at 1.83, N at 1.83, N at 1.87 Å", "unpaired_electrons_tried_in_either_method": [0], "starts": {"HSE06": 1, "r²SCAN": 6}, "largest_force_ev_per_angstrom": 0.004}], "notes_on_the_results": {"warnings": ["HSE06 often shares a hole between two O in silica, as at five of our six sites of Al there, where spin resonance finds it on one."]}}